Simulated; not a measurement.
{"property": "how strain changes a hop's barrier", "host": "bcc W", "formula": "W", "defect": "Pd on a site of W paired with a vacancy of W", "symbol": "Pd_W–v_W", "method": "Plane-wave PAW DFT, in a supercell of 128 sites with 4×4×4 k-points, Methfessel–Paxton smearing of 0.2 eV and the defect's own symmetry, at 0 K and without vibrations, dispersion or spin–orbit coupling. The starts are the lowest form and the highest saddle of the lowest path for long-range travel that a search with elastic bands had found in r²SCAN, without strain and with an older build. That path keeps the vacancy within 4.5 Å of the guest. PBEsol relaxed the atoms to 0.005 eV/Å without strain, and to 0.01 at each strain of the series. The saddle, to twice those forces, came from a minimum-mode search on 2×2×2 k-points that tested its curvature and order once but not its ends, and was mostly followed by relaxations across that mode and our own Newton steps along it. r²SCAN and RPBE each moved the atoms again, without strain. Each method has its own lattice and elastic constants, and its cutoff's middle is 390 eV in PBEsol, 450 eV in r²SCAN and 390 eV in RPBE. Each relaxed cell was searched for lower electronic states of that symmetry. A strained one starts from the unstrained structure and magnetic order, so another form may come lower under strain. Dipoles come from the stress less the perfect supercell's, averaged over the defect's own symmetry.", "known_error": "This kind missed its check against measurements. The main methods missed five measured migration volumes, all small and four of them in metals, by 93% of their mean size on average, and one in its sign. PBEsol came within 15% on average of ten activation volumes of diffusion in Cu, Ag, Au and Al, but those are mostly the vacancy's formation. Five interstitials' anisotropies at rest in bcc metals came within 4% on average, though four were measured only as one range. No compound or saddle's anisotropy was checked. The k-mesh suits the barrier and the migration volume, in which its error mostly cancels, but is coarse for each state's own relaxation volume and dipole. ", "definitions": "Strain and stress are positive in tension. The conventional cell's a lies along x and its b in the plane of x and y, and tensors are listed as xx, yy, zz, yz, xz and xy. The elastic dipole is minus the formation energy's slope in the strain, with the atoms' chemical potentials fixed. The relaxation volume is that energy's slope in the pressure, where 1 Å³ is 6.24 meV/GPa. It's the crystal's change of volume at a fixed number of sites. An atom's listed neighbours are only its nearest, and may leave out bonds that are over about a tenth longer. So these volumes and the series leave out the new site that a vacancy's atom may take elsewhere, which its formation volume and enthalpy would include. The barrier is the saddle's energy over the lowest form's, which needn't lie beside it, and leaves out the defect's formation. The migration dipole is the saddle's less the mean over the lowest form's orientations, and a positive migration volume means that pressure raises the barrier. Under biaxial strain the crystal is a film on the named plane with a free face, and under uniaxial stress a bar along the named direction with free sides, both by linear elasticity. Slopes are for the printed orientation under each equivalent plane or direction. The series takes at each sign the one that lowers the energy most, as if the defect could turn, and does so for the form and the saddle separately, so it gives the easiest copy of this hop, which needn't be enough for long-range travel. The barrier's slopes hold only while a strain splits the lowest form's orientations by less than kT.", "notes": [], "host_crystal": {"space_group": "Im-3m", "a_b_c_Å": {"PBEsol": [3.154, 3.154, 3.154], "r²SCAN": [3.169, 3.169, 3.169], "RPBE": [3.197, 3.197, 3.197]}, "volume_per_atom_Å3": {"PBEsol": 15.69, "r²SCAN": 15.91, "RPBE": 16.34}, "bulk_modulus_GPa": {"PBEsol": 322, "r²SCAN": 319, "RPBE": 293}, "elastic_constants_in_PBEsol_GPa": {"C11": 549, "C12": 209, "C44": 149}}, "lowest_form": {"structure_in_PBEsol": {"point_group_within_0.04_Å": "3m", "in_words": "One Pd has 10 W at 2.69 to 2.97 Å, and lies 0.23 Å from a site of W, which in the perfect crystal has 8 neighbours at a mean 2.73 Å. A site of W, which in the perfect crystal has 8 neighbours at a mean 2.73 Å, is empty, with 1 Pd at 2.50 Å and 7 W at 2.67 to 2.70 Å from its middle.", "nearest_atoms_Å": ["Pd -0.72 -0.72 0.72", "W 2.24 -0.83 0.83", "W -0.83 2.24 0.83", "W -0.83 -0.83 -2.24", "W -2.45 0.74 -0.74", "W 0.74 0.74 2.45", "W 2.28 2.28 -2.28", "W 0.74 -2.45 -0.74", "W 2.28 -0.85 -2.28", "W 2.28 2.28 0.85", "W -0.85 2.28 -2.28", "W -2.43 -2.43 -0.73", "W 0.73 -2.43 2.43", "W -2.43 0.73 2.43", "W -2.42 -2.42 2.42"]}, "Bader_charges_and_volumes_in_PBEsol": "Pd -0.70 e and 17.2 Å³", "elastic_dipole_eV": {"PBEsol": [-13.8, -13.8, -13.8, 1.1, 1.1, -1.1], "r²SCAN": [-13.5, -13.5, -13.5, 1.0, 1.0, -1.0], "RPBE": [-11.7, -11.7, -11.7, 1.0, 1.0, -1.0]}, "relaxation_volume_Å3": {"PBEsol": -6.8, "r²SCAN": -6.8, "RPBE": -6.4}}, "saddle": {"structure_in_PBEsol": {"point_group_within_0.04_Å": "m", "in_words": "One Pd has 3 W at 2.63 to 2.65 Å and 5 W at 2.85 to 2.92 Å, and lies 0.57 Å from a site of W, which in the perfect crystal has 8 neighbours at a mean 2.73 Å. A site of W, which in the perfect crystal has 8 neighbours at a mean 2.73 Å, is empty, with 1 W at 1.71 Å, 1 Pd at 2.17 Å and 6 W at 2.67 to 2.75 Å from its middle. The host's other largest moves are W by 1.03 Å.", "nearest_atoms_Å": ["Pd -0.62 -0.62 0.65", "W 1.59 1.59 0.36", "W 0.60 0.60 2.64", "W -2.57 0.63 -0.65", "W 0.63 -2.57 -0.65", "W 2.17 -0.93 -2.17", "W -0.93 2.17 -2.17", "W -0.93 -0.93 -2.19", "W 2.20 -0.97 0.95", "W -0.97 2.20 0.95", "W 2.21 2.21 -2.22", "W 0.60 -2.53 2.50", "W -2.53 0.60 2.50"]}, "Bader_charges_and_volumes_in_PBEsol": "Pd -0.65 e and 17.0 Å³", "elastic_dipole_eV": {"PBEsol": [-12.1, -12.1, -12.1, -2.3, -2.3, -4.3], "r²SCAN": [-11.6, -11.6, -11.4, -2.5, -2.5, -4.4], "RPBE": [-9.8, -9.8, -9.7, -2.2, -2.2, -4.0]}, "relaxation_volume_Å3": {"PBEsol": -6.0, "r²SCAN": -5.8, "RPBE": -5.3}}, "hop": {"largest_moves_between_its_ends": "W by (-1.5, -1.5, -1.6) Å", "barrier_eV": {"PBEsol": 1.7, "r²SCAN": 1.9, "RPBE": 1.64}, "migration_dipole_eV": {"PBEsol": [1.6, 1.6, 1.7, -2.3, -2.3, -4.3], "r²SCAN": [1.9, 1.9, 2.1, -2.5, -2.5, -4.4], "RPBE": [1.9, 1.9, 2.1, -2.2, -2.2, -4.0]}, "migration_volume_Å3": {"PBEsol": 0.8, "r²SCAN": 1.0, "RPBE": 1.1}, "slopes_of_the_barrier": {"meV_per_%_of_biaxial_strain": {"(1 1 0)": {"PBEsol": -98, "r²SCAN": -104, "RPBE": -98}, "(1 -1 0)": {"PBEsol": 59, "r²SCAN": 55, "RPBE": 49}, "(1 0 -1), (0 1 -1)": {"PBEsol": 22, "r²SCAN": 21, "RPBE": 17}, "(1 0 1), (0 1 1)": {"PBEsol": -61, "r²SCAN": -67, "RPBE": -63}}, "meV_per_%_of_strain_under_uniaxial_stress": {"[1 0 0], [0 1 0], [0 0 1]": {"PBEsol": -7, "r²SCAN": -9, "RPBE": -9}}}, "classical_rates_with_an_assumed_prefactor_of_1e13_per_s": {"at_400_°C": {"log10_of_hops_per_s": {"PBEsol": 0.3, "r²SCAN": -1.3, "RPBE": 0.7}, "factor_at_1_GPa_of_pressure": {"PBEsol": 0.92, "r²SCAN": 0.9, "RPBE": 0.89}, "range_of_the_methods_in_decades": 2.0}}}, "agreement_of_the_methods": "Each of the defect's volumes and slopes has 3 methods. Of the 8 that aren't close to zero, they agree on every sign, and their range is a median 14% of the largest size.", "series_in_PBEsol": {"hydrostatic_pressure": {"volume_change_%": [-1.5, 0.0, 1.5], "pressure_GPa": [5.0, 0.0, -4.67], "lowest_form": {"mean_distance_from_Pd_to_its_10_nearest_W_Å": [2.82, 2.837, 2.853], "mean_distance_from_an_empty_site_of_W_to_its_neighbours_Å": [2.646, 2.664, 2.683]}, "saddle": {"mean_distance_from_Pd_to_its_8_nearest_W_Å": [2.781, 2.796, 2.811], "mean_distance_from_an_empty_site_of_W_to_its_neighbours_Å": [2.503, 2.517, 2.531]}, "barrier_eV": [1.723, 1.699, 1.673]}, "biaxial_strain_on_(1 1 0)_unless_another_is_named": {"strain_%": [-2.0, -1.0, 0.0, 1.0, 2.0], "stress_GPa": [-12.59, -5.97, 0.0, 5.35, 10.14], "volume_change_per_unit_strain": 1.17, "lowest_form": {"plane": ["(1 -1 0)", "(1 -1 0)", null, "(1 1 0)", "(1 1 0)"], "mean_distance_from_Pd_to_its_10_nearest_W_Å": [2.814, 2.825, 2.837, 2.851, 2.865], "mean_distance_from_an_empty_site_of_W_to_its_neighbours_Å": [2.634, 2.649, 2.664, 2.677, 2.689]}, "saddle": {"plane": ["(1 -1 0)", "(1 -1 0)", null, "(1 1 0)", "(1 1 0)"], "mean_distance_from_Pd_to_its_8_nearest_W_Å": [2.788, 2.792, 2.796, 2.817, 2.84], "mean_distance_from_an_empty_site_of_W_to_its_neighbours_Å": [2.491, 2.504, 2.517, 2.526, 2.533]}, "barrier_eV": [1.587, 1.65, 1.699, 1.617, 1.541]}, "uniaxial_stress_along_[1 0 0]_unless_another_is_named": {"strain_%": [-1.0, 0.0, 1.0], "stress_GPa": [-4.45, 0.0, 4.21], "volume_change_per_unit_strain": 0.45, "lowest_form": {"mean_distance_from_Pd_to_its_10_nearest_W_Å": [2.832, 2.837, 2.842], "mean_distance_from_an_empty_site_of_W_to_its_neighbours_Å": [2.659, 2.664, 2.67]}, "saddle": {"mean_distance_from_Pd_to_its_8_nearest_W_Å": [2.792, 2.796, 2.8], "mean_distance_from_an_empty_site_of_W_to_its_neighbours_Å": [2.513, 2.517, 2.521]}, "barrier_eV": [1.699, 1.699, 1.685]}}, "run_times": ["PBEsol relaxation and search for lower states of the perfect supercell, in the DFT code (128 atoms): 61 s on 32 vCPUs (AMD EPYC).", "PBEsol relaxation and search for lower states, in the DFT code (127 atoms): 864 s on 32 vCPUs (Intel Xeon).", "PBEsol relaxations and searches for lower states under strain of the perfect supercell, in the DFT code, 4 runs (128 atoms): 158 to 628 s each on 32 vCPUs (AMD EPYC).", "PBEsol relaxations and searches for lower states under strain, in the DFT code, 3 runs (127 atoms): 1,185 to 3,205 s each on 32 vCPUs (AMD EPYC, Intel Xeon).", "PBEsol saddle search, in the DFT code (127 atoms): 1,563 s on 32 vCPUs (Intel Xeon).", "PBEsol saddle search and search for lower states, in the DFT code (127 atoms): 4,958 s on 32 vCPUs (Intel Xeon).", "PBEsol saddle searches and searches for lower states under strain, in the DFT code, 3 runs (127 atoms): 2,638 to 3,326 s each on 32 vCPUs (AMD EPYC, Intel Xeon).", "PBEsol saddle searches and searches for lower states under strain, in the DFT code, in which at least one calculation stopped for want of memory (127 atoms): 608 s on 32 vCPUs (Intel Xeon).", "r²SCAN relaxation and search for lower states of the perfect supercell, in the DFT code (128 atoms): 78 s on 32 vCPUs (AMD EPYC).", "r²SCAN relaxation and search for lower states, in the DFT code (127 atoms): 867 s on 32 vCPUs (Intel Xeon).", "r²SCAN saddle search and search for lower states, in the DFT code (127 atoms): 1,594 s on 32 vCPUs (Intel Xeon).", "RPBE relaxation and search for lower states of the perfect supercell, in the DFT code (128 atoms): 65 s on 32 vCPUs (AMD EPYC).", "RPBE relaxation and search for lower states, in the DFT code (127 atoms): 434 s on 32 vCPUs (AMD EPYC).", "RPBE saddle search and search for lower states, in the DFT code (127 atoms): 1,149 s on 32 vCPUs (AMD EPYC 9755)."]}